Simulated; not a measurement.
{"formula": "ScGaO3", "space_group": "R-3", "property": "spin–orbit splittings at the band edges", "method": {"name": "r²SCAN with spin–orbit coupling", "program": "dft", "known_error": "In our tests on 11 semiconductors with no atom heavier than tellurium, r²SCAN's split-off energies were typically 5% under the measured ones (in Carrier and Wei, arXiv:cond-mat/0403409), while its gaps are usually too narrow, and its spin splittings have had only one test against measurement (Sakano et al., arXiv:1205.3005)."}, "notes": ["The bands, and so the gap, were made self-consistent with spin–orbit coupling, with no atom moved.", "The crystal has an inversion, which with time reversal keeps every level twofold, so no band's spins are split.", "Coordinates of k are in the reciprocal axes of the conventional cell.", "The remaining notes are on the crystal's structure and ground state.", "The gap in r²SCAN is typically 20 to 30% too narrow, by our tests."], "caution": "The crystal's structure or ground state is in some doubt; see the notes after the results.", "values": {"r²SCAN_gap_without_the_coupling_eV": 4.9, "r²SCAN_gap_with_the_coupling_eV": 4.9, "valence_top_at": "near k = (0.52, −0.18, 0.3)", "conduction_bottom_at": "near k = (0.04, 0.37, 0.63)", "valence_spin_splitting_meV": 0, "valence_spin_splitting_coefficient_α_eV_Å": 0, "conduction_spin_splitting_meV": 0, "conduction_spin_splitting_coefficient_α_eV_Å": 0}, "structure": {"cell": {"a": 5.157, "c": 13.856}, "sites": [["Sc", "6c", 0, 0, 0.141], ["Ga", "6c", 0, 0, 0.3519], ["O", "18f", 0.0158, 0.3099, 0.2529]], "relaxed_in": "r²SCAN", "starting_structure": "a calculated one from the Alexandria database"}, "ground_state": {"method": "r²SCAN", "program": "dft", "energy_above_hull_meV_per_atom": 56, "magnetic_order": "none"}, "notes_on_the_results": {"notes": ["Without the coupling, neither edge is a threefold level that lies clear of the other bands, so no split-off energy is given.", "The remaining notes are on the crystal's structure and ground state.", "The crystal lies 56 meV per atom above another structure of this formula, one from the Materials Project in space group P6_3cm."]}, "run_times": {"this_property": ["r²SCAN+SOC single point with band energies (10 atoms, 98 k-points, with a search for the band edges over many further k-points): 9 s on 16 vCPUs (AMD EPYC)."]}}